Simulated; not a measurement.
{"series": "Loss of NMe2 from Si(NMe2)ₙMe₄₋ₙ as a radical, in the gas", "what_changes": "the number of NMe2 ligands, n", "about": "These values are gathered from the members' own records, and the series may have further members that aren't given here. A pair of members is compared in the methods that have both. The methods disagree on it if two put it in opposite orders, each by more than any stated margin, and it's otherwise too close to tell if one is within that margin. Signs are counted likewise. A percentage is null where the mean size is within the margin. Agreement between methods doesn't show that they're right.", "quantities": [{"quantity": "the reaction's enthalpy at 298 K, in kJ/mol", "methods_and_checks": ["Single points, in Gaussian bases, on PBE0-D3(BJ) structures, with shared vibrational and spin–orbit terms. CCSD(T) is in a triple-zeta basis, with MP2's correction to quadruple zeta. A member may never have been made. The check that follows covers only the members that are marked as within it. On 36 measured main-group bond enthalpies (nearly all to H, halogens or alkyls, and none of them to Ga or In), ωB97M-V is off by a mean of 10 kJ/mol (3.1%), and passes the marks that were set beforehand."], "members": [{"member": "SiMe3(NMe2)", "ωB97M-V": 403.3, "PBE0-D3(BJ)": 374.0, "r²SCAN-D4": 360.4, "ωB97M(2)": 404.1, "CCSD(T)": 399.9}, {"member": "SiMe2(NMe2)2", "ωB97M-V": 406.5, "PBE0-D3(BJ)": 377.9, "r²SCAN-D4": 362.8, "ωB97M(2)": 407.1, "CCSD(T)": 402.9}, {"member": "SiMe(NMe2)3", "ωB97M-V": 416.4, "PBE0-D3(BJ)": 385.3, "r²SCAN-D4": 369.1, "ωB97M(2)": 415.4, "CCSD(T)": 411.8}, {"member": "Si(NMe2)4", "ωB97M-V": 422.7, "PBE0-D3(BJ)": 390.5, "r²SCAN-D4": 373.0, "ωB97M(2)": 420.9, "CCSD(T)": 417.8}], "agreement": {"margin": 4.0, "all methods": {"on_each_member's_sign": {"agree": 4, "disagree": 0}, "on_each_pair's_order": {"agree": 4, "disagree": 0, "too_close_to_tell": 2}}, "PBE0-D3(BJ) against ωB97M-V": {"on_each_member's_sign": {"agree": 4, "disagree": 0}, "on_each_pair's_order": {"agree": 5, "disagree": 0, "too_close_to_tell": 1}, "mean_difference": -30.3, "mean_absolute_difference_as_percent_of_the_mean_size": 7.4, "mean_absolute_difference_in_changes_between_members_as_percent_of_their_mean_size": 18.5}, "r²SCAN-D4 against ωB97M-V": {"on_each_member's_sign": {"agree": 4, "disagree": 0}, "on_each_pair's_order": {"agree": 4, "disagree": 0, "too_close_to_tell": 2}, "mean_difference": -45.9, "mean_absolute_difference_as_percent_of_the_mean_size": 11.1, "mean_absolute_difference_in_changes_between_members_as_percent_of_their_mean_size": 35.2}, "ωB97M(2) against ωB97M-V": {"on_each_member's_sign": {"agree": 4, "disagree": 0}, "on_each_pair's_order": {"agree": 5, "disagree": 0, "too_close_to_tell": 1}, "mean_difference": -0.35, "mean_absolute_difference_as_percent_of_the_mean_size": 0.3, "mean_absolute_difference_in_changes_between_members_as_percent_of_their_mean_size": 13.8}, "CCSD(T) against ωB97M-V": {"on_each_member's_sign": {"agree": 4, "disagree": 0}, "on_each_pair's_order": {"agree": 5, "disagree": 0, "too_close_to_tell": 1}, "mean_difference": -4.12, "mean_absolute_difference_as_percent_of_the_mean_size": 1.0, "mean_absolute_difference_in_changes_between_members_as_percent_of_their_mean_size": 8.1}}}, {"quantity": "the length of the bond that breaks, in Å", "methods_and_checks": ["Relaxed in PBE0-D3(BJ), in the DFT code. On 33 measured gas-phase bond lengths, PBE0-D3(BJ) is off by a mean of 0.009 Å (0.5%), and passes the marks that were set beforehand."], "members": [{"member": "SiMe3(NMe2)", "PBE0-D3(BJ)": 1.735}, {"member": "SiMe2(NMe2)2", "PBE0-D3(BJ)": 1.725}, {"member": "SiMe(NMe2)3", "PBE0-D3(BJ)": 1.723}, {"member": "Si(NMe2)4", "PBE0-D3(BJ)": 1.72}]}]}